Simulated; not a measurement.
{"formula": "Cs2TlIrF6", "space_group": "Fm-3m", "property": "spin–orbit splittings at the band edges", "method": {"name": "r²SCAN with spin–orbit coupling", "program": "dft", "known_error": "In our tests on 11 semiconductors with no atom heavier than tellurium, r²SCAN's split-off energies were typically 5% under the measured ones (in Carrier and Wei, arXiv:cond-mat/0403409), while its gaps are usually too narrow, and its spin splittings have had only one test against measurement (Sakano et al., arXiv:1205.3005)."}, "notes": ["The bands, and so the gap, were made self-consistent with spin–orbit coupling, with no atom moved.", "The crystal has an inversion, which with time reversal keeps every level twofold, so no band's spins are split.", "The remaining notes are on the crystal's structure and ground state.", "In our tests on compounds of Rh, Ir, Pd, Pt or Au with oxygen or a halogen, the gap in r²SCAN was typically 30 to 50% narrower than HSE06's, which may itself be too wide.", "With spin–orbit coupling a gap in r²SCAN is usually too narrow, so it needn't be nearer the real one than the gap without."], "values": {"r²SCAN_gap_without_the_coupling_eV": 2.69, "r²SCAN_gap_with_the_coupling_eV": 2.16, "valence_top_at": "X", "conduction_bottom_at": "L", "valence_split_off_energy_eV": 0.74, "valence_spin_splitting_meV": 0, "valence_spin_splitting_coefficient_α_eV_Å": 0, "conduction_spin_splitting_meV": 0, "conduction_spin_splitting_coefficient_α_eV_Å": 0}, "structure": {"cell": {"a": 9.285}, "sites": [["Cs", "8c", 0.25, 0.25, 0.25], ["Tl", "4a", 0, 0, 0], ["Ir", "4b", 0.5, 0.5, 0.5], ["F", "24e", 0.2825, 0, 0]], "relaxed_in": "r²SCAN", "starting_structure": "a calculated one from the Alexandria database"}, "ground_state": {"method": "r²SCAN", "program": "dft", "energy_above_hull_meV_per_atom": 22, "magnetic_order": "none"}, "notes_on_the_results": {"notes": ["Without the coupling, the valence edge at X has three levels within 106 meV. With it, the second pair of levels there lies 700 meV lower than the first, and the third 797 meV lower. That fits one threefold level which the crystal field has split, with a split-off energy of 744 meV, though the levels' orbitals weren't examined. The coupling has the reverse of its sign in p orbitals, so papers often give this energy a minus sign.", "Without the coupling, the conduction edge isn't a threefold level that lies clear of the other bands, so it gets no split-off energy."]}, "run_times": {"this_property": ["r²SCAN+SOC single point with band energies (10 atoms, 4×4×4 k-mesh, with a search for the band edges over many further k-points): 6 s on 16 vCPUs (Intel Xeon)."]}}